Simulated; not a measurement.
{"formula": "LaS", "space_group": "Fm-3m", "property": "surface energy and work function", "of": {"face": "(1 0 0)", "termination": "LaS, with LaS at 2.93 Å beneath it as cut"}, "method": {"name": "r²SCAN+rVV10 on a slab", "program": "dft", "known_error": "In our r²SCAN tests, work functions were 0.2 eV too low on average and up to 0.7 (37 faces of 16 crystals), and five elements' mean surface energies within 21% of measurement; compounds' are untested."}, "notes": ["The surface stress is rough: in our test on one face of a metal, it went from 0.8 to 1.9 N/m with the mesh and the thickness.", "The cut breaks 11.6 La–S (2.93 Å) bonds per nm², for the two new faces together.", "The slab is bare and stoichiometric. A learned potential (PET-OMat) chose its cut and starting positions, from which r²SCAN+rVV10 relaxed it. A reconstruction may have been missed, and no other thickness was tried."], "structure": {"cell": {"a": 5.866}, "sites": [["La", "4a", 0, 0, 0], ["S", "4b", 0.5, 0.5, 0.5]], "relaxed_in": "r²SCAN+rVV10", "starting_structure": "a measured one from the Crystallography Open Database", "slab": {"atoms": 10, "thickness_A": 14.7, "surface_cell": {"a": 4.15, "b": 4.15, "gamma": 90.0}}}, "values": {"surface_energy_J_per_m2": 0.8, "work_function_eV": 2.13, "tensile_surface_stress_averaged_over_directions_N_per_m": 1.4, "outer_atoms_move_out_from_slab_middle_A": {"La": -0.16, "S": 0.13}}, "measured": ["Measured on LaS (phase not stated): work function 4.15 eV (1700 K, thermionic emission).", "Measured on LaS (phase not stated): work function 3.73 eV (1500 K, thermionic emission)."], "ground_state": {"method": "r²SCAN+rVV10", "program": "dft", "energy_above_hull_meV_per_atom": 0, "magnetic_order": "none"}, "run_times": {"this_property": ["The learned potential PET-OMat, first guess at the structure, which DFT may not use (2 atoms): 11 s on 4 vCPUs (AMD EPYC).", "The learned potential PET-OMat, screening and relaxations of candidate slabs, 3 runs (at most 112 atoms): from 21 s (1 face) to 33 s (7 faces) on 16 vCPUs, summing to 77 s.", "r²SCAN+rVV10 relaxation in a fixed cell, 5 runs (cell with vacuum): from 9 s (10 atoms, 81 k-points, 4 steps) to 36 s (32 atoms, 35 k-points, 5 steps) on 16 vCPUs (AMD EPYC), summing to 1.9 min.", "r²SCAN+rVV10 single point, 6 runs: from 17 s (2 atoms, 4,508 k-points) to 47 s (4 atoms, 2,240 k-points) on 4 vCPUs (AMD EPYC), summing to 3.1 min.", "r²SCAN+rVV10 single point, 4 runs (cell with vacuum): from 15 s (10 atoms, 196 k-points) to 40 s (20 atoms, 112 k-points) on 16 vCPUs (AMD EPYC), summing to 1.9 min.", "Together these used 94 vCPU-minutes.", "These runs were for 5 cuts of its faces together."]}}